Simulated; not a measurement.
{"formula": "Ca3CuSn3", "space_group": "C2/m", "property": "electric field gradients and quadrupole couplings", "method": {"name": "r²SCAN", "program": "dft", "known_error": "In our tests on 74 crystals, 83 quadrupole couplings of various elements lay typically 10% from the measured ones, and within 25% four times in five, though small ones can be far off."}, "notes": ["The gradients are for atoms at rest. Vzz is the tensor's principal value of largest size. A coupling is the size of eQVzz/h, for the isotope's tabulated quadrupole moment Q (Stone, IAEA, INDC(NDS)-0833, 2021). A site's number counts its element's sites in the structure's order.", "Spin–orbit coupling is left out, which can move the gradients at and beside Sn. In our tests it moved some heavy elements' by next to nothing, and Bi's in Bi₂Se₃ by over half."], "caution": "Some of these results are doubtful; see the notes after them.", "structure": {"cell": {"a": 11.226, "b": 4.65, "c": 15.263, "beta": 109.96}, "sites": [["Ca", "4i", 0.0387, 0, 0.3875], ["Ca", "4i", 0.0943, 0, 0.9176], ["Ca", "4i", 0.2439, 0, 0.2341], ["Cu", "4i", 0.2552, 0, 0.6034], ["Sn", "4i", 0.3594, 0, 0.4568], ["Sn", "4i", 0.3816, 0, 0.9227], ["Sn", "4i", 0.4609, 0, 0.7588]], "relaxed_in": "r²SCAN", "starting_structure": "a calculated one from the Alexandria database"}, "values": {"sites": {"Ca1": {"Vzz_1e21_V_per_m2": 1.04, "asymmetry": 0.17, "isotope": "43Ca", "quadrupole_coupling_size_MHz": 1.03, "highest_NQR_line_MHz": 0.219}, "Ca2": {"Vzz_1e21_V_per_m2": 0.54, "asymmetry": 0.49, "isotope": "43Ca", "quadrupole_coupling_size_MHz": 0.532, "highest_NQR_line_MHz": 0.111}, "Ca3": {"Vzz_1e21_V_per_m2": 1.01, "asymmetry": 0.5, "isotope": "43Ca", "quadrupole_coupling_size_MHz": 0.995, "highest_NQR_line_MHz": 0.208}, "Cu": {"Vzz_1e21_V_per_m2": 2.01, "asymmetry": 0.53, "Vzz_axis": "towards a neighbouring Sn", "isotope": "63Cu", "quadrupole_coupling_size_MHz": 10.7, "highest_NQR_line_MHz": 5.59}, "Sn1": {"Vzz_1e21_V_per_m2": 15.7, "asymmetry": 0.09}, "Sn2": {"Vzz_1e21_V_per_m2": 13.9, "asymmetry": 1.0}, "Sn3": {"Vzz_1e21_V_per_m2": 18.9, "asymmetry": 0.13}}}, "ground_state": {"method": "r²SCAN", "program": "dft", "energy_above_hull_meV_per_atom": 0, "magnetic_order": "none"}, "notes_on_the_results": {"notes": ["By Löwdin's projections, Cu's d orbitals hold 9.75 electrons, and dxy + dx²−y² − (dxz + dyz)/2 − dz² is −0.01, with z along the axis of Vzz. These counts move charge from anions to cations, so they compare only between sites with like neighbours, and to about 0.03 electron. A positive imbalance makes Vzz more positive, but uneven p orbitals, which aren't counted, often outweigh it.", "At Ca1, Ca2, Ca3, Sn1, Sn2 and Sn3, a coarser mesh of k-points may change the gradient by up to a quarter, or by 0.04 × 10²¹ V/m² where it is small.", "Where the asymmetry is near 1, Vzz's sign and axis say little."]}, "run_times": {"this_property": ["r²SCAN single point with electric field gradients, 2 runs (14 atoms): 20 s (288 k-points) and 28 s (540 k-points) on 16 vCPUs (AMD EPYC).", "r²SCAN single point (14 atoms, 288 k-points): 29 s on 16 vCPUs (AMD EPYC).", "Together these used 21 vCPU-minutes."]}}